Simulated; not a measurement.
{"series": "Dopants on 6.25% of the O sites of MgZnO₂ (2.6×10²¹ cm⁻³)", "what_changes": "the dopant", "about": "These values are gathered from the members' own records, and the series may have further members that aren't given here. A pair of members is compared in the methods that have both. The methods disagree on it if two put it in opposite orders, each by more than any stated margin, and it's otherwise too close to tell if one is within that margin. Signs are counted likewise. A percentage is null where the mean size is within the margin. Agreement between methods doesn't show that they're right.", "quantities": [{"quantity": "free electrons for each dopant, with holes negative", "methods_and_checks": ["Plane-wave PAW calculations in VASP 6.6.1 (our patched build) of ordered supercells with the undoped lattice, on r²SCAN's structures (with rVV10 in a layered host), with no spin–orbit coupling. Our own script unfolds their bands onto the host's."], "members": [{"member": "H", "note": "It takes the site O 2a, beside 2 Mg and 2 Zn. Another site or form lies close, and the other methods might prefer it. In LAK its effect on the Fermi level is uncertain.", "HSE06": 1.0, "r²SCAN": 1.0, "TASK": 1.0, "LAK": 1.0}, {"member": "F", "note": "It takes the site O 2a, beside 2 Mg and 2 Zn. Another site or form lies close, and the other methods might prefer it.", "HSE06": 1.0, "r²SCAN": 1.0, "TASK": 1.0, "LAK": 1.0}, {"member": "Cl", "note": "It takes the site O 2a, beside 2 Mg and 2 Zn. Another site or form lies close, and the other methods might prefer it.", "HSE06": 1.0, "r²SCAN": 1.0, "TASK": 1.0, "LAK": 1.0}], "agreement": {"margin": 0.15, "all methods": {"on_each_member's_sign": {"agree": 3, "disagree": 0}, "on_each_pair's_order": {"agree": 0, "disagree": 0, "too_close_to_tell": 3}}, "r²SCAN against HSE06": {"on_each_member's_sign": {"agree": 3, "disagree": 0}, "on_each_pair's_order": {"agree": 0, "disagree": 0, "too_close_to_tell": 3}, "mean_difference": 0.0, "mean_absolute_difference_as_percent_of_the_mean_size": 0.0, "mean_absolute_difference_in_changes_between_members_as_percent_of_their_mean_size": null}, "TASK against HSE06": {"on_each_member's_sign": {"agree": 3, "disagree": 0}, "on_each_pair's_order": {"agree": 0, "disagree": 0, "too_close_to_tell": 3}, "mean_difference": 0.0, "mean_absolute_difference_as_percent_of_the_mean_size": 0.0, "mean_absolute_difference_in_changes_between_members_as_percent_of_their_mean_size": null}, "LAK against HSE06": {"on_each_member's_sign": {"agree": 3, "disagree": 0}, "on_each_pair's_order": {"agree": 0, "disagree": 0, "too_close_to_tell": 3}, "mean_difference": 0.0, "mean_absolute_difference_as_percent_of_the_mean_size": 0.0, "mean_absolute_difference_in_changes_between_members_as_percent_of_their_mean_size": null}}}, {"quantity": "the change in the gap between the host's band edges, at the undoped lattice, in eV", "methods_and_checks": ["Plane-wave PAW calculations in VASP 6.6.1 (our patched build) of ordered supercells with the undoped lattice, on r²SCAN's structures (with rVV10 in a layered host), with no spin–orbit coupling. Our own script unfolds their bands onto the host's. None of these functionals has the carriers' dynamical screening, which narrows a real doped crystal's gap, and only the hybrid has part of their exchange. The gap's narrowing by carriers missed our check: for Si in β-Ga₂O₃ and Zn in GaAs, HSE06 gave only about 12% of that inferred from measurements, and the meta-GGAs about 5%. For 11 isovalent dopants in tetrahedral hosts and In₂O₃, HSE06's change of gap, with the lattice free, always had the measured sign, and a median error of 0.02 eV, or 18% (15 to 34% in the meta-GGAs). It missed our check on the differences between one host's dopants. The array's shape matters. For 147 dopants in two shapes of cell, scaled to one concentration, r²SCAN's change of gap differed by a median of 0.012 eV (28% of it), and for one in ten by over 0.04 eV, or more than its own size. The edges are the host's own, at Γ and at Γ, and each is the mean of any states that the dopant splits, at one k-point of the cell. Its own states, a split-off one or another valley may lie further into the gap."], "members": [{"member": "H", "note": "It takes the site O 2a, beside 2 Mg and 2 Zn. Another site or form lies close, and the other methods might prefer it. In LAK its effect on the Fermi level is uncertain.", "HSE06": 0.312, "r²SCAN": 0.523, "TASK": 0.382, "LAK": 0.525}, {"member": "F", "note": "It takes the site O 2a, beside 2 Mg and 2 Zn. Another site or form lies close, and the other methods might prefer it.", "HSE06": -0.342, "r²SCAN": -0.116, "TASK": -0.223, "LAK": -0.112}, {"member": "Cl", "note": "It takes the site O 2a, beside 2 Mg and 2 Zn. Another site or form lies close, and the other methods might prefer it.", "HSE06": -0.086, "r²SCAN": 0.15, "TASK": 0.032, "LAK": 0.184}], "agreement": {"margin": 0.01, "all methods": {"on_each_member's_sign": {"agree": 2, "disagree": 1}, "on_each_pair's_order": {"agree": 3, "disagree": 0}}, "r²SCAN against HSE06": {"on_each_member's_sign": {"agree": 2, "disagree": 1}, "on_each_pair's_order": {"agree": 3, "disagree": 0}, "mean_difference": 0.224, "mean_absolute_difference_as_percent_of_the_mean_size": 90.9, "mean_absolute_difference_in_changes_between_members_as_percent_of_their_mean_size": 3.8}, "TASK against HSE06": {"on_each_member's_sign": {"agree": 2, "disagree": 1}, "on_each_pair's_order": {"agree": 3, "disagree": 0}, "mean_difference": 0.102, "mean_absolute_difference_as_percent_of_the_mean_size": 41.5, "mean_absolute_difference_in_changes_between_members_as_percent_of_their_mean_size": 7.5}, "LAK against HSE06": {"on_each_member's_sign": {"agree": 2, "disagree": 1}, "on_each_pair's_order": {"agree": 3, "disagree": 0}, "mean_difference": 0.238, "mean_absolute_difference_as_percent_of_the_mean_size": 96.4, "mean_absolute_difference_in_changes_between_members_as_percent_of_their_mean_size": 8.7}}}, {"quantity": "the change in the gap once the lattice is free, in eV", "methods_and_checks": ["Plane-wave PAW calculations in VASP 6.6.1 (our patched build) of ordered supercells with the undoped lattice, on r²SCAN's structures (with rVV10 in a layered host), with no spin–orbit coupling. Our own script unfolds their bands onto the host's. None of these functionals has the carriers' dynamical screening, which narrows a real doped crystal's gap, and only the hybrid has part of their exchange. The gap's narrowing by carriers missed our check: for Si in β-Ga₂O₃ and Zn in GaAs, HSE06 gave only about 12% of that inferred from measurements, and the meta-GGAs about 5%. For 11 isovalent dopants in tetrahedral hosts and In₂O₃, HSE06's change of gap, with the lattice free, always had the measured sign, and a median error of 0.02 eV, or 18% (15 to 34% in the meta-GGAs). It missed our check on the differences between one host's dopants. The array's shape matters. For 147 dopants in two shapes of cell, scaled to one concentration, r²SCAN's change of gap differed by a median of 0.012 eV (28% of it), and for one in ten by over 0.04 eV, or more than its own size. The edges are the host's own, at Γ and at Γ, and each is the mean of any states that the dopant splits, at one k-point of the cell. Its own states, a split-off one or another valley may lie further into the gap. To that is added the undoped host's change of gap, in r²SCAN, under the strain that would free the doped cell."], "members": [{"member": "H", "note": "It takes the site O 2a, beside 2 Mg and 2 Zn. Another site or form lies close, and the other methods might prefer it. In LAK its effect on the Fermi level is uncertain.", "HSE06": 0.274, "r²SCAN": 0.485, "TASK": 0.344, "LAK": 0.487}, {"member": "F", "note": "It takes the site O 2a, beside 2 Mg and 2 Zn. Another site or form lies close, and the other methods might prefer it.", "HSE06": -0.412, "r²SCAN": -0.185, "TASK": -0.293, "LAK": -0.181}, {"member": "Cl", "note": "It takes the site O 2a, beside 2 Mg and 2 Zn. Another site or form lies close, and the other methods might prefer it.", "HSE06": -0.235, "r²SCAN": 0.002, "TASK": -0.117, "LAK": 0.035}], "agreement": {"margin": 0.01, "all methods": {"on_each_member's_sign": {"agree": 2, "disagree": 1}, "on_each_pair's_order": {"agree": 3, "disagree": 0}}, "r²SCAN against HSE06": {"on_each_member's_sign": {"agree": 2, "disagree": 0, "too_close_to_tell": 1}, "on_each_pair's_order": {"agree": 3, "disagree": 0}, "mean_difference": 0.225, "mean_absolute_difference_as_percent_of_the_mean_size": 73.3, "mean_absolute_difference_in_changes_between_members_as_percent_of_their_mean_size": 3.8}, "TASK against HSE06": {"on_each_member's_sign": {"agree": 3, "disagree": 0}, "on_each_pair's_order": {"agree": 3, "disagree": 0}, "mean_difference": 0.102, "mean_absolute_difference_as_percent_of_the_mean_size": 33.3, "mean_absolute_difference_in_changes_between_members_as_percent_of_their_mean_size": 7.1}, "LAK against HSE06": {"on_each_member's_sign": {"agree": 2, "disagree": 1}, "on_each_pair's_order": {"agree": 3, "disagree": 0}, "mean_difference": 0.238, "mean_absolute_difference_as_percent_of_the_mean_size": 77.5, "mean_absolute_difference_in_changes_between_members_as_percent_of_their_mean_size": 8.3}}}, {"quantity": "the Fermi level's depth into the conduction band, in eV", "methods_and_checks": ["Plane-wave PAW calculations in VASP 6.6.1 (our patched build) of ordered supercells with the undoped lattice, on r²SCAN's structures (with rVV10 in a layered host), with no spin–orbit coupling. Our own script unfolds their bands onto the host's. The rise of the absorption edge, or of the Fermi level over the valence edge, missed our check: for 10 donors in oxides and GaN, HSE06's was always above the measured one, by a median of 0.24 eV, or 82%, and the meta-GGAs' by 0.23 to 0.29 eV. It had the right order in 39 of the 41 pairs of one lab's samples that differ by over 0.05 eV. Between two shapes of cell, for 120 donors and acceptors in r²SCAN, the dopant's effect on the Fermi level differed by a median of 0.006 eV (2% of its depth), and for one in ten by over 0.04 eV (9%). Its effect on the mass differed by under 4% of the mass for nine in ten."], "members": [{"member": "H", "note": "It takes the site O 2a, beside 2 Mg and 2 Zn. Another site or form lies close, and the other methods might prefer it. In LAK its effect on the Fermi level is uncertain."}, {"member": "F", "note": "It takes the site O 2a, beside 2 Mg and 2 Zn. Another site or form lies close, and the other methods might prefer it.", "HSE06": 1.644, "r²SCAN": 1.53, "TASK": 1.461}, {"member": "Cl", "note": "It takes the site O 2a, beside 2 Mg and 2 Zn. Another site or form lies close, and the other methods might prefer it.", "HSE06": 1.657, "r²SCAN": 1.536, "TASK": 1.463}]}, {"quantity": "the electrons' optical mass, in free electron masses", "methods_and_checks": ["Plane-wave PAW calculations in VASP 6.6.1 (our patched build) of ordered supercells with the undoped lattice, on r²SCAN's structures (with rVV10 in a layered host), with no spin–orbit coupling. Our own script unfolds their bands onto the host's. The masses missed our check against measured plasma energies: for 10 pairs of host and dopant, HSE06's median error was 32%, and the meta-GGAs' 19 to 34%. In HSE06, Mo in In₂O₃ got no mass, and counts as a miss. P in Ge was within 1%, Sn in In₂O₃ about 10% too light, C in GaAs 45% too heavy, and Nb in SrTiO₃ 65% too light. Two labs' masses for Al in ZnO themselves differ by a factor of 1.8. Between two shapes of cell, for 120 donors and acceptors in r²SCAN, the dopant's effect on the Fermi level differed by a median of 0.006 eV (2% of its depth), and for one in ten by over 0.04 eV (9%). Its effect on the mass differed by under 4% of the mass for nine in ten."], "members": [{"member": "H", "note": "It takes the site O 2a, beside 2 Mg and 2 Zn. Another site or form lies close, and the other methods might prefer it. In LAK its effect on the Fermi level is uncertain.", "HSE06": 0.666, "r²SCAN": 0.717, "TASK": 0.707, "LAK": 0.718}, {"member": "F", "note": "It takes the site O 2a, beside 2 Mg and 2 Zn. Another site or form lies close, and the other methods might prefer it.", "HSE06": 0.554, "r²SCAN": 0.607, "TASK": 0.603, "LAK": 0.604}, {"member": "Cl", "note": "It takes the site O 2a, beside 2 Mg and 2 Zn. Another site or form lies close, and the other methods might prefer it.", "HSE06": 0.55, "r²SCAN": 0.603, "TASK": 0.599, "LAK": 0.598}], "agreement": {"margin": 0.05, "all methods": {"on_each_member's_sign": {"agree": 3, "disagree": 0}, "on_each_pair's_order": {"agree": 2, "disagree": 0, "too_close_to_tell": 1}}, "r²SCAN against HSE06": {"on_each_member's_sign": {"agree": 3, "disagree": 0}, "on_each_pair's_order": {"agree": 2, "disagree": 0, "too_close_to_tell": 1}, "mean_difference": 0.0523, "mean_absolute_difference_as_percent_of_the_mean_size": 8.9, "mean_absolute_difference_in_changes_between_members_as_percent_of_their_mean_size": 1.7}, "TASK against HSE06": {"on_each_member's_sign": {"agree": 3, "disagree": 0}, "on_each_pair's_order": {"agree": 2, "disagree": 0, "too_close_to_tell": 1}, "mean_difference": 0.0463, "mean_absolute_difference_as_percent_of_the_mean_size": 7.9, "mean_absolute_difference_in_changes_between_members_as_percent_of_their_mean_size": 6.9}, "LAK against HSE06": {"on_each_member's_sign": {"agree": 3, "disagree": 0}, "on_each_pair's_order": {"agree": 2, "disagree": 0, "too_close_to_tell": 1}, "mean_difference": 0.05, "mean_absolute_difference_as_percent_of_the_mean_size": 8.5, "mean_absolute_difference_in_changes_between_members_as_percent_of_their_mean_size": 3.4}}}, {"quantity": "the electrons' optical mass over that of the undoped host's rigid bands with as many, less one, in %", "methods_and_checks": ["Plane-wave PAW calculations in VASP 6.6.1 (our patched build) of ordered supercells with the undoped lattice, on r²SCAN's structures (with rVV10 in a layered host), with no spin–orbit coupling. Our own script unfolds their bands onto the host's. Between two shapes of cell, for 120 donors and acceptors in r²SCAN, the dopant's effect on the Fermi level differed by a median of 0.006 eV (2% of its depth), and for one in ten by over 0.04 eV (9%). Its effect on the mass differed by under 4% of the mass for nine in ten."], "members": [{"member": "H", "note": "It takes the site O 2a, beside 2 Mg and 2 Zn. Another site or form lies close, and the other methods might prefer it. In LAK its effect on the Fermi level is uncertain.", "HSE06": 16.0, "r²SCAN": 19.0, "TASK": 18.0, "LAK": 21.0}, {"member": "F", "note": "It takes the site O 2a, beside 2 Mg and 2 Zn. Another site or form lies close, and the other methods might prefer it.", "HSE06": -4.0, "r²SCAN": 1.0, "TASK": 1.0, "LAK": 1.0}, {"member": "Cl", "note": "It takes the site O 2a, beside 2 Mg and 2 Zn. Another site or form lies close, and the other methods might prefer it.", "HSE06": -4.0, "r²SCAN": 0.0, "TASK": 0.0, "LAK": 0.0}], "agreement": {"margin": 8.0, "all methods": {"on_each_member's_sign": {"agree": 1, "disagree": 0, "too_close_to_tell": 2}, "on_each_pair's_order": {"agree": 2, "disagree": 0, "too_close_to_tell": 1}}, "r²SCAN against HSE06": {"on_each_member's_sign": {"agree": 1, "disagree": 0, "too_close_to_tell": 2}, "on_each_pair's_order": {"agree": 2, "disagree": 0, "too_close_to_tell": 1}, "mean_difference": 4.0, "mean_absolute_difference_as_percent_of_the_mean_size": null, "mean_absolute_difference_in_changes_between_members_as_percent_of_their_mean_size": 10.0}, "TASK against HSE06": {"on_each_member's_sign": {"agree": 1, "disagree": 0, "too_close_to_tell": 2}, "on_each_pair's_order": {"agree": 2, "disagree": 0, "too_close_to_tell": 1}, "mean_difference": 3.67, "mean_absolute_difference_as_percent_of_the_mean_size": null, "mean_absolute_difference_in_changes_between_members_as_percent_of_their_mean_size": 15.0}, "LAK against HSE06": {"on_each_member's_sign": {"agree": 1, "disagree": 0, "too_close_to_tell": 2}, "on_each_pair's_order": {"agree": 2, "disagree": 0, "too_close_to_tell": 1}, "mean_difference": 4.67, "mean_absolute_difference_as_percent_of_the_mean_size": null, "mean_absolute_difference_in_changes_between_members_as_percent_of_their_mean_size": 5.0}}}, {"quantity": "the rise of the vertical absorption edge with electrons, at the undoped lattice, in eV", "methods_and_checks": ["Plane-wave PAW calculations in VASP 6.6.1 (our patched build) of ordered supercells with the undoped lattice, on r²SCAN's structures (with rVV10 in a layered host), with no spin–orbit coupling. Our own script unfolds their bands onto the host's. None of these functionals has the carriers' dynamical screening, which narrows a real doped crystal's gap, and only the hybrid has part of their exchange. The rise of the absorption edge, or of the Fermi level over the valence edge, missed our check: for 10 donors in oxides and GaN, HSE06's was always above the measured one, by a median of 0.24 eV, or 82%, and the meta-GGAs' by 0.23 to 0.29 eV. It had the right order in 39 of the 41 pairs of one lab's samples that differ by over 0.05 eV."], "members": [{"member": "H", "note": "It takes the site O 2a, beside 2 Mg and 2 Zn. Another site or form lies close, and the other methods might prefer it. In LAK its effect on the Fermi level is uncertain."}, {"member": "F", "note": "It takes the site O 2a, beside 2 Mg and 2 Zn. Another site or form lies close, and the other methods might prefer it.", "HSE06": 1.322, "r²SCAN": 1.431, "TASK": 1.252}, {"member": "Cl", "note": "It takes the site O 2a, beside 2 Mg and 2 Zn. Another site or form lies close, and the other methods might prefer it.", "HSE06": 1.592, "r²SCAN": 1.703, "TASK": 1.508}]}, {"quantity": "the lattice's mean linear strain over the dopants' density, in Å³", "methods_and_checks": ["r²SCAN in VASP 6.6.1 (our patched build): the stress of an ordered supercell, relaxed at the undoped lattice, over the host's stiffness. Against measured lattices, for 17 dopants in Si, Ge, diamond, GaAs, GaSb and two oxides, the median error in the strain over the dopants' density was 0.25 Å³, or 9%, with every sign right, which passed our check. In those oxides, Nb's in SrTiO₃ was 1% too large, and Sn's in In₂O₃ 37% too small. It has no layered host."], "members": [{"member": "H", "note": "It takes the site O 2a, beside 2 Mg and 2 Zn. Another site or form lies close, and the other methods might prefer it. In LAK its effect on the Fermi level is uncertain.", "r²SCAN": 1.53}, {"member": "F", "note": "It takes the site O 2a, beside 2 Mg and 2 Zn. Another site or form lies close, and the other methods might prefer it.", "r²SCAN": 2.58}, {"member": "Cl", "note": "It takes the site O 2a, beside 2 Mg and 2 Zn. Another site or form lies close, and the other methods might prefer it.", "r²SCAN": 5.89}]}, {"quantity": "the scattering potential for electrons, in eV Å³", "methods_and_checks": ["Plane-wave PAW calculations in VASP 6.6.1 (our patched build) of ordered supercells with the undoped lattice, on r²SCAN's structures (with rVV10 in a layered host), with no spin–orbit coupling. Our own script unfolds their bands onto the host's. The array folds host states near the conduction edge onto each other, and the dopant's self-consistent potential mixes them. The scattering potential is the root-mean-square matrix element between those that first become nearly level, about 1.88 eV from the edge and 0.96 Å⁻¹ apart, times the cell's volume. Where a second band is nearly level at the same wavevector, the mean includes the element with it too, which may be zero by symmetry. In the Born approximation the rate of scattering between them goes as its square. It isn't a mobility, and says nothing of scattering between other states. It's left out where the dopant mixes them strongly with further levels. It hasn't been checked against measurements."], "members": [{"member": "F", "note": "It takes the site O 2a, beside 2 Mg and 2 Zn. Another site or form lies close, and the other methods might prefer it.", "HSE06": 27.0, "r²SCAN": 23.0, "TASK": 24.0, "LAK": 29.0}, {"member": "Cl", "note": "It takes the site O 2a, beside 2 Mg and 2 Zn. Another site or form lies close, and the other methods might prefer it.", "HSE06": 30.0, "r²SCAN": 25.0, "TASK": 26.0, "LAK": 26.0}], "agreement": {"margin": 10.0, "all methods": {"on_each_member's_sign": {"agree": 2, "disagree": 0}, "on_each_pair's_order": {"agree": 0, "disagree": 0, "too_close_to_tell": 1}}, "r²SCAN against HSE06": {"on_each_member's_sign": {"agree": 2, "disagree": 0}, "on_each_pair's_order": {"agree": 0, "disagree": 0, "too_close_to_tell": 1}, "mean_difference": -4.5, "mean_absolute_difference_as_percent_of_the_mean_size": 15.8, "mean_absolute_difference_in_changes_between_members_as_percent_of_their_mean_size": null}, "TASK against HSE06": {"on_each_member's_sign": {"agree": 2, "disagree": 0}, "on_each_pair's_order": {"agree": 0, "disagree": 0, "too_close_to_tell": 1}, "mean_difference": -3.5, "mean_absolute_difference_as_percent_of_the_mean_size": 12.3, "mean_absolute_difference_in_changes_between_members_as_percent_of_their_mean_size": null}, "LAK against HSE06": {"on_each_member's_sign": {"agree": 2, "disagree": 0}, "on_each_pair's_order": {"agree": 0, "disagree": 0, "too_close_to_tell": 1}, "mean_difference": -1.0, "mean_absolute_difference_as_percent_of_the_mean_size": 10.5, "mean_absolute_difference_in_changes_between_members_as_percent_of_their_mean_size": null}}}]}